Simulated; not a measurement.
{"material": "amorphous Si₇₆P₂₄ oxide", "nominal_atomic_percent": {"O": 67.95, "P": 7.69, "Si": 24.36}, "how_its_cells_were_made": "The learned potential PET-MAD-S 1.6 cooled 6 melts of about 102 atoms (starting temperature 4200 to 4500 K) at 92 to 99 K/ps, with its pressure corrected to DFT's, to 45% of their starting temperature, and then to 300 K in a few ps. VASP, in r²SCAN+rVV10 without spin, then relaxed each glass's atoms and volume at 0 K. Springs kept the hot anions from pairing. So fast a quench leaves more disorder than a real glass has, and the composition may really crystallise or unmix.", "cell": "Number 2 of 6. One cell's values scatter about the glass's.", "atoms_in_the_cell": {"O": 70, "P": 8, "Si": 25}, "structure": {"method": "A learned potential's quench, last relaxed in r²SCAN+rVV10 by our DFT code.", "cubic_cell_side_angstrom": 11.545, "positions_angstrom": {"O": [[6.55, 4.21, 1.72], [1.07, 10.7, 3.9], [0.83, 3.87, 4.69], [7.1, 9.15, 8.17], [9.56, 0.29, 4.54], [6.34, 1.37, 0.77], [8.05, 0.2, 9.48], [1.17, 9.06, 5.84], [5.58, 8.93, 3.6], [2.23, 2.1, 6.16], [1.32, 0.59, 10.75], [3.13, 10.21, 10.89], [7.62, 4.04, 4.03], [7.33, 2.38, 8.58], [5.39, 5.55, 6.27], [0.72, 5.66, 9.18], [6.03, 2.16, 3.21], [1.26, 4.64, 7.02], [6.33, 11.53, 7.51], [3.71, 7.17, 1.28], [10.55, 10.57, 6.67], [2.09, 3.62, 10.03], [9.45, 9.78, 9.4], [6.74, 4.22, 10.67], [5.31, 9.32, 6.2], [4.58, 9.78, 8.64], [1.88, 11.17, 1.51], [0.39, 6.99, 1.45], [10.8, 3.71, 8.36], [11.47, 8.45, 7.73], [2.25, 5.1, 1.64], [2.45, 6.02, 10.89], [7.01, 8.87, 1.42], [4.41, 4.87, 0.36], [8.04, 6.59, 4.44], [8.18, 9.14, 3.82], [1.39, 8.3, 3.48], [10.75, 5.99, 7.24], [9.93, 4.84, 4.9], [10.27, 7.64, 3.37], [0.81, 10.41, 8.76], [0.99, 1.45, 8.3], [7.79, 8.16, 10.56], [6.65, 11.13, 2.77], [5.21, 2.27, 10.07], [11.23, 4.71, 2.51], [10.49, 0.48, 9.66], [8.76, 0.91, 6.96], [11.36, 9.54, 1.88], [5.95, 3.06, 6.1], [3.03, 4.82, 5.34], [4.17, 7.18, 4.84], [5.06, 4.76, 3.76], [3.25, 9.59, 4.54], [1.0, 6.34, 5.12], [0.33, 4.83, 11.48], [3.72, 1.04, 0.32], [5.26, 8.62, 10.93], [6.47, 6.5, 0.45], [7.73, 4.86, 6.52], [11.01, 0.55, 2.32], [11.28, 1.48, 6.16], [5.92, 4.4, 8.3], [1.46, 11.27, 6.57], [9.18, 11.03, 0.08], [9.06, 7.47, 8.35], [8.46, 1.39, 2.36], [5.52, 11.22, 10.57], [10.31, 2.61, 3.66], [9.64, 8.02, 5.86]], "P": [[1.21, 1.24, 6.74], [1.5, 5.02, 5.5], [1.72, 9.42, 4.49], [3.29, 5.89, 0.73], [9.3, 11.14, 10.18], [6.24, 4.32, 6.77], [1.44, 4.87, 10.36], [11.54, 4.89, 7.96]], "Si": [[6.87, 1.1, 2.28], [4.6, 9.92, 10.26], [6.31, 3.27, 9.44], [6.08, 4.97, 0.4], [10.03, 0.42, 6.09], [6.6, 8.07, 0.09], [0.03, 8.09, 2.55], [6.25, 3.76, 3.24], [10.26, 7.55, 7.27], [8.34, 5.09, 4.99], [5.2, 1.12, 11.21], [6.89, 9.54, 2.88], [4.63, 8.73, 4.85], [0.63, 5.4, 1.44], [4.41, 5.59, 4.98], [7.59, 0.87, 8.06], [0.46, 9.95, 7.19], [2.52, 11.53, 0.08], [0.53, 10.92, 2.33], [8.3, 8.64, 9.13], [0.55, 0.32, 9.37], [10.94, 4.02, 3.94], [9.8, 1.18, 3.2], [9.03, 7.88, 4.37], [5.82, 9.97, 7.61]]}}, "density": {"method": "The volume that VASP's r²SCAN+rVV10 gave after the learned potential's quench.", "known_error": "It was 4% from the measured density (root mean square) in 45 oxide glasses and dense films.", "g_per_cm3": 2.23}, "thermal_conductivity": {"method": "Calculated by the harmonic theory of Allen and Feldman, in r²SCAN+rVV10 without spin, by our plane-wave PAW DFT code. That relaxed the cell's atoms again at its volume, to 0.003 eV/Å, and found its force constants by perturbation theory, at 500 eV and Γ. They were interpolated to 4×4×4 wavevectors, with the long-ranged forces of the Born charges. A mode's diffusivity sums its couplings to the others by the heat flux, and we gave that sum's delta function a Gaussian's standard deviation of 1.5 meV, which is four spacings of the lower half of the modes. The modes have Bose–Einstein statistics, and the structure is frozen at every temperature. Anharmonicity, the long free paths of sound waves, any electrons' heat and a film's interfaces are left out.", "known_error": "It usually reads low, and it failed its check on films. For about 55 bulk oxide glasses at room temperature, it gave a median 0.8 of the measured value, and 0.65 to 1.1 for eight in ten. About a quarter of those were measured as diffusivities, which we multiplied by our own heat capacities. For 19 oxide and nitride films the median was 0.8 too, but that range was 0.5 to 1.6, and it predicted the changes between one laboratory's films no better than assuming none. In–Zn and In–Ga–Zn oxides read 0.45 to 0.75, and no oxide of Hf or Zr could be checked. Other temperatures are nearly unchecked, and the cold values can be much lower still, as Si₃N₄'s was at 100 K.", "at_300_k_w_per_m_k": 0.89, "along_x_y_and_z_at_300_k_w_per_m_k": [0.871, 0.831, 0.968], "by_temperature_w_per_m_k": {"100 K": 0.466, "150 K": 0.633, "200 K": 0.747, "250 K": 0.829, "300 K": 0.89, "400 K": 0.975, "500 K": 1.03, "600 K": 1.06}}, "dielectric_response": {"method": "Perturbation theory in r²SCAN+rVV10 by our DFT code, on a shifted 2×2×2 mesh, with the ions' part from the harmonic modes at Γ. One soft mode can dominate that part in a cell.", "known_error": "These weren't themselves checked against measurements. In 356 oxide cells both constants were a median 2% above those of a method in VASP, whose static constant erred by about 25% against measured oxides. That one was 1.6 to 1.8 times too high for five of nine films with much La or Zr, and only 0.4 to 0.6 of the four highest measured constants, those of Nb₂O₅, SrTa₂O₆, LaLuO₃ and a bismuth borate.", "electronic_dielectric_constant": 2.15, "static_dielectric_constant": 3.94, "mean_born_charges_e": {"O": -1.56, "P": 3.31, "Si": 3.3}}, "run_times": ["r²SCAN+rVV10 relaxation, perturbation theory with a field and Allen–Feldman sums in our DFT code (103 atoms): 443 s on 16 vCPUs (AMD EPYC)."]}